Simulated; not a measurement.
{"material": "amorphous SiO₂/largely crystalline HfO₂ with an oxide layer of 75% Ga and 25% Mo", "family": "dipole layers between amorphous silica and largely crystalline hafnia", "design": {"dopant": "Mo", "codopant": "Ga", "share": 75}, "added_cations_1e14_per_cm2": {"Ga": 5.44, "Mo": 1.81}, "method": "Learned potentials made this structure. NEP89 quenched the two films, and PET-MAD relaxed them, and then, with every mass set to 25 u, melted the middle of the stack at 5000 K, held it at 3200 K for 4.5 ps, cooled it to 1400 K in 9 ps and then to 100 K, and relaxed it. r²SCAN at 500 eV (PAW, Γ point, dipole correction) then relaxed it for up to 12 steps, towards 0.12 eV/Å. Atoms tagged 0 stayed where the potentials put them, and those tagged 2 moved as one body. The undoped stacks' and crystalline oxides' values were calculated beforehand in the DFT code, with the same PAW files. A threshold shift is the vacuum step of a blank, which is the same stack with a layer of HfO₂, less this stack's.", "check_against_measurements": "This method missed its check: for six elements, differences between mean shifts were 0.32 V off, where 0.25 was allowed and predicting no change gives 0.44. That supports a large change's direction, and not its size. The other quantities are unchecked. No measured shift was compared for Ga. No measured shift was compared for Mo.", "limits": "There is no silicon channel, gate metal or fixed charge, and the layer was put at the interface by hand. The potentials have no explicit long-range electrostatics. PET-MAD's energies favour large dipoles more than r²SCAN's do, so it probably exaggerates differences between layers. The slab's free faces can set its gap. The melt's height is fixed by an assumed volume for each oxide, which the added thickness mostly repeats.", "note": "This is one small glass. Its step scatters from glass to glass by 0.6 to 1.2 V, depending on the layer, so only the mean of many is a prediction. A state's shares are as the DFT code divides it among the atoms, and another division would give other shares.", "zero_of_the_shifts": "The blank only adds HfO₂ to HfO₂, which should shift nothing, yet its vacuum step lies 0.26 ± 0.05 V from that of the stack with no layer, for an unknown cause. So the zero of these shifts is unsure by about that much, and those from the blank were mostly more negative than the measured ones.", "threshold_shift_of_all_cells_V": {"mean": 0.204, "standard_error": 0.068, "cells": 126, "mean_from_the_stack_with_no_layer": 0.467}, "r2SCAN": {"vacuum_step_hafnia_less_silica_eV": -1.982, "slab_gap_eV": 2.702, "highest_filled_state_shares": {"O": 0.95, "Si": 0.0, "Hf": 0.04, "Ga": 0.0, "Mo": 0.0}, "lowest_empty_state_shares": {"O": 0.39, "Si": 0.0, "Hf": 0.01, "Ga": 0.04, "Mo": 0.55}, "threshold_shift_V": 0.038, "largest_force_left_eV_per_angstrom": 0.11, "dopants": {"Ga": {"effective_coordination_number": 3.96, "oxygen_bond_angstrom": 1.864, "share_of_its_oxygens_on_Si": 0.38, "share_of_its_oxygens_on_Hf": 0.52}, "Mo": {"effective_coordination_number": 4.18, "oxygen_bond_angstrom": 1.804, "share_of_its_oxygens_on_Si": 0.0, "share_of_its_oxygens_on_Hf": 0.67}}, "Si_O_Si_bridges": 42, "oxygens_on_one_Si": 12, "O_O_bonds": 0}, "structure_from_the_learned_potentials": {"cell_angstrom": [10.5, 10.5, 29.0], "elements": "O O O O O Si Si O Si Si Si Si O O O O O O Si O O O Si O Si Si O Si Si O O O O O O Si O O O O Si O O O O Si Si Si O O O Si Si Si O O O O O O O Si O O O Si O O Si Si O O Hf Hf O Hf Hf O Hf O O O O O Hf O O O O Hf O O Hf Hf Hf Hf Hf O Hf O O Hf Hf O O O O O O O O Hf O O Hf O Hf O O O O O Hf O O Hf O O O O O Hf O O O O Hf O Hf O O O Hf O Ga O O O O O O Ga O O Mo Ga O Ga O O Mo O Ga O O Ga O", "tags": "11100010101011010011110001001100010111001110101101010011110111000111000021212112221112111112212111112221211122222222222121111112212221112112122211111111111111111111111", "positions_angstrom": [[5.532, 2.68, 9.678], [0.246, 8.853, 8.484], [10.129, 1.134, 11.765], [3.056, 2.138, 5.171], [9.836, 2.84, 7.464], [6.588, 8.017, 8.42], [7.434, 4.859, 12.63], [6.633, 6.939, 7.216], [1.676, 9.099, 9.276], [5.746, 5.693, 6.728], [3.47, 5.23, 11.474], [9.728, 3.36, 5.909], [9.061, 9.781, 10.351], [2.266, 6.385, 16.669], [7.892, 8.933, 8.266], [3.293, 2.014, 13.947], [4.562, 0.267, 6.338], [6.863, 2.815, 7.404], [5.768, 6.995, 11.304], [2.277, 1.521, 20.154], [6.905, 3.816, 11.522], [6.466, 7.585, 9.976], [1.737, 2.535, 6.004], [1.404, 1.349, 7.081], [3.181, 6.99, 6.584], [1.967, 6.308, 9.176], [0.522, 5.616, 8.413], [4.098, 9.515, 7.205], [8.688, 0.388, 11.474], [1.456, 10.106, 10.494], [2.936, 9.624, 8.356], [5.341, 8.984, 8.094], [10.031, 4.957, 6.034], [0.711, 0.454, 14.089], [1.696, 6.51, 6.183], [1.006, 1.097, 10.886], [1.773, 7.656, 10.036], [9.354, 4.004, 15.155], [3.284, 7.019, 8.218], [5.412, 4.876, 8.09], [3.657, 2.225, 12.391], [0.641, 1.857, 9.508], [4.816, 5.808, 10.8], [1.871, 3.975, 6.773], [3.75, 3.769, 11.99], [6.883, 3.196, 5.809], [10.144, 4.624, 13.887], [1.015, 2.826, 17.322], [3.531, 8.483, 6.082], [0.771, 3.647, 13.311], [0.426, 2.668, 5.049], [3.659, 7.611, 13.316], [5.512, 3.273, 8.204], [0.095, 1.511, 8.036], [2.393, 5.184, 10.25], [6.966, 6.396, 12.245], [9.03, 6.382, 16.595], [9.056, 4.946, 12.722], [6.562, 4.777, 5.679], [5.142, 1.673, 11.998], [7.571, 1.409, 10.877], [9.281, 9.528, 8.78], [9.449, 0.382, 7.938], [4.343, 6.039, 6.004], [8.344, 2.953, 5.201], [6.3, 2.383, 11.07], [2.297, 1.697, 11.635], [4.882, 7.997, 12.255], [0.892, 5.282, 6.874], [4.426, 1.811, 5.962], [4.299, 2.592, 7.385], [5.72, 2.302, 5.114], [7.421, 1.723, 23.521], [9.22, 5.499, 18.649], [2.168, 0.579, 23.941], [0.525, 8.01, 19.85], [3.921, 1.73, 23.521], [5.675, 9.234, 20.242], [9.138, 0.028, 18.605], [2.165, 5.833, 23.949], [0.418, 2.983, 21.942], [9.168, 8.273, 23.89], [7.755, 3.954, 18.107], [0.435, 8.467, 15.391], [3.751, 2.962, 19.554], [5.673, 0.579, 23.944], [0.554, 1.608, 18.309], [9.32, 1.59, 20.014], [5.149, 3.15, 17.736], [7.7, 2.841, 19.857], [7.462, 6.445, 18.56], [0.416, 5.508, 22.134], [3.916, 6.983, 23.518], [2.369, 0.057, 18.687], [9.169, 9.64, 22.412], [5.809, 5.219, 18.428], [7.36, 8.005, 19.89], [5.659, 6.642, 20.12], [7.507, 3.949, 15.803], [9.279, 6.92, 20.124], [9.166, 5.831, 23.951], [0.418, 1.726, 23.522], [5.67, 9.644, 22.416], [3.899, 5.062, 18.895], [5.668, 5.835, 23.948], [2.248, 9.355, 20.318], [2.51, 3.26, 17.769], [3.316, 8.81, 18.064], [7.421, 0.258, 22.123], [5.668, 3.021, 23.896], [9.169, 3.018, 23.904], [2.168, 9.647, 22.412], [2.165, 8.274, 23.884], [0.417, 8.234, 21.931], [7.419, 6.98, 23.521], [0.417, 0.261, 22.126], [9.168, 4.39, 22.429], [7.428, 2.981, 21.942], [5.664, 8.275, 23.89], [7.462, 8.134, 14.863], [3.919, 8.235, 21.932], [1.884, 4.02, 20.188], [1.996, 5.331, 18.499], [2.247, 6.845, 19.893], [7.828, 8.936, 18.028], [7.233, 7.426, 16.628], [0.232, 4.211, 17.749], [7.423, 8.23, 21.934], [3.917, 5.507, 22.135], [2.068, 0.024, 16.551], [3.922, 0.261, 22.128], [5.668, 4.395, 22.426], [2.17, 3.02, 23.896], [9.137, 4.212, 20.279], [6.824, 2.081, 16.055], [5.212, 7.248, 17.63], [0.416, 6.982, 23.518], [6.824, 4.355, 14.022], [4.124, 7.913, 19.806], [9.167, 0.574, 23.942], [9.05, 9.423, 20.291], [7.42, 5.507, 22.134], [2.165, 4.394, 22.425], [3.92, 2.983, 21.939], [8.265, 8.545, 13.352], [0.43, 9.513, 18.465], [2.294, 8.478, 13.189], [9.503, 0.201, 16.476], [6.411, 5.492, 16.421], [0.399, 6.035, 14.421], [4.182, 7.694, 14.843], [0.371, 6.725, 16.239], [9.736, 7.935, 12.586], [7.192, 1.137, 18.627], [5.786, 1.396, 17.396], [3.696, 7.64, 16.591], [8.016, 10.212, 12.766], [0.615, 2.369, 20.185], [5.196, 0.055, 16.555], [3.132, 6.13, 12.782], [0.549, 10.298, 15.701], [4.224, 1.103, 18.708], [0.73, 7.674, 13.458], [0.374, 6.688, 18.234], [5.783, 3.738, 20.146], [1.526, 2.266, 14.151], [0.842, 2.251, 15.853]]}, "structure_after_r2SCAN": {"cell_angstrom": [10.5, 10.5, 29.0], "elements": "O O O O O Si Si O Si Si Si Si O O O O O O Si O O O Si O Si Si O Si Si O O O O O O Si O O O O Si O O O O Si Si Si O O O Si Si Si O O O O O O O Si O O O Si O O Si Si O O Hf Hf O Hf Hf O Hf O O O O O Hf O O O O Hf O O Hf Hf Hf Hf Hf O Hf O O Hf Hf O O O O O O O O Hf O O Hf O Hf O O O O O Hf O O Hf O O O O O Hf O O O O Hf O Hf O O O Hf O Ga O O O O O O Ga O O Mo Ga O Ga O O Mo O Ga O O Ga O", "tags": "11100010101011010011110001001100010111001110101101010011110111000111000021212112221112111112212111112221211122222222222121111112212221112112122211111111111111111111111", "positions_angstrom": [[5.593, 2.708, 9.687], [0.256, 8.849, 8.46], [10.185, 1.11, 11.784], [3.056, 2.138, 5.171], [9.836, 2.84, 7.464], [6.588, 8.017, 8.42], [7.577, 4.825, 12.632], [6.633, 6.939, 7.216], [1.677, 9.089, 9.265], [5.746, 5.693, 6.728], [3.528, 5.22, 11.474], [9.728, 3.36, 5.909], [9.108, 9.754, 10.346], [2.513, 6.257, 16.691], [7.892, 8.933, 8.266], [3.39, 1.934, 13.917], [4.562, 0.267, 6.338], [6.863, 2.815, 7.404], [5.877, 6.947, 11.318], [2.587, 1.35, 20.171], [7.045, 3.778, 11.53], [6.503, 7.568, 9.973], [1.737, 2.535, 6.004], [1.404, 1.349, 7.081], [3.181, 6.99, 6.584], [1.975, 6.306, 9.174], [0.522, 5.616, 8.413], [4.098, 9.515, 7.205], [8.751, 0.355, 11.476], [1.475, 10.094, 10.488], [2.936, 9.624, 8.356], [5.341, 8.984, 8.094], [10.031, 4.957, 6.034], [0.836, 0.371, 14.112], [1.696, 6.51, 6.183], [1.047, 1.088, 10.878], [1.761, 7.649, 10.035], [9.492, 3.937, 15.185], [3.284, 7.019, 8.218], [5.412, 4.876, 8.09], [3.722, 2.204, 12.366], [0.64, 1.848, 9.512], [4.908, 5.761, 10.845], [1.871, 3.975, 6.773], [3.766, 3.764, 12.023], [6.883, 3.196, 5.809], [10.276, 4.576, 13.918], [1.288, 2.702, 17.347], [3.531, 8.483, 6.082], [0.882, 3.58, 13.334], [0.426, 2.668, 5.049], [3.809, 7.57, 13.358], [5.512, 3.273, 8.204], [0.095, 1.511, 8.036], [2.457, 5.198, 10.245], [7.101, 6.35, 12.225], [9.292, 6.32, 16.657], [9.197, 4.931, 12.756], [6.562, 4.777, 5.679], [5.217, 1.685, 11.98], [7.627, 1.364, 10.874], [9.291, 9.518, 8.766], [9.449, 0.382, 7.938], [4.343, 6.039, 6.004], [8.344, 2.953, 5.201], [6.384, 2.374, 11.056], [2.362, 1.681, 11.598], [5.02, 7.945, 12.294], [0.892, 5.282, 6.874], [4.426, 1.811, 5.962], [4.299, 2.592, 7.385], [5.72, 2.302, 5.114], [7.712, 1.507, 23.56], [9.477, 5.342, 18.671], [2.459, 0.363, 23.979], [0.794, 7.849, 19.886], [4.212, 1.514, 23.559], [5.952, 9.06, 20.279], [9.401, -0.14, 18.656], [2.456, 5.617, 23.987], [0.709, 2.767, 21.981], [9.459, 8.056, 23.929], [8.046, 3.792, 18.112], [0.65, 8.376, 15.456], [4.037, 2.813, 19.554], [5.964, 0.363, 23.983], [0.86, 1.483, 18.346], [9.593, 1.423, 20.036], [5.466, 3.002, 17.852], [7.974, 2.689, 19.872], [7.718, 6.28, 18.598], [0.707, 5.292, 22.172], [4.207, 6.767, 23.557], [2.597, -0.112, 18.703], [9.46, 9.424, 22.45], [6.07, 5.051, 18.468], [7.635, 7.817, 19.935], [5.932, 6.473, 20.167], [7.637, 3.8, 15.791], [9.551, 6.734, 20.163], [9.457, 5.615, 23.99], [0.709, 1.51, 23.56], [5.961, 9.428, 22.454], [4.162, 4.909, 18.937], [5.959, 5.619, 23.986], [2.514, 9.186, 20.351], [2.788, 3.145, 17.76], [3.553, 8.66, 18.09], [7.712, 0.042, 22.162], [5.959, 2.805, 23.934], [9.46, 2.802, 23.942], [2.458, 9.43, 22.451], [2.456, 8.058, 23.923], [0.708, 8.018, 21.97], [7.71, 6.764, 23.559], [0.708, 0.045, 22.164], [9.459, 4.174, 22.468], [7.719, 2.764, 21.981], [5.956, 8.059, 23.929], [7.692, 8.051, 14.922], [4.21, 8.019, 21.971], [2.163, 3.843, 20.211], [2.268, 5.19, 18.519], [2.524, 6.682, 19.922], [8.09, 8.782, 18.095], [7.488, 7.308, 16.677], [0.503, 4.08, 17.779], [7.714, 8.014, 21.973], [4.208, 5.291, 22.174], [2.305, -0.08, 16.561], [4.213, 0.045, 22.167], [5.959, 4.179, 22.464], [2.461, 2.804, 23.934], [9.411, 4.033, 20.305], [6.913, 1.927, 16.017], [5.446, 7.106, 17.702], [0.708, 6.766, 23.556], [6.98, 4.304, 14.029], [4.404, 7.741, 19.826], [9.458, 0.358, 23.98], [9.348, 9.233, 20.334], [7.711, 5.291, 22.173], [2.456, 4.177, 22.463], [4.211, 2.767, 21.977], [8.445, 8.537, 13.408], [0.694, 9.367, 18.506], [2.474, 8.49, 13.317], [9.748, 0.103, 16.554], [6.65, 5.368, 16.465], [0.568, 5.967, 14.446], [4.388, 7.548, 14.866], [0.623, 6.626, 16.279], [9.932, 7.958, 12.653], [7.468, 0.99, 18.633], [6.045, 1.168, 17.426], [3.95, 7.509, 16.624], [8.106, 10.165, 12.778], [0.911, 2.203, 20.21], [5.636, -0.296, 16.674], [3.175, 6.15, 12.764], [0.773, 10.208, 15.729], [4.449, 0.959, 18.599], [0.92, 7.626, 13.506], [0.642, 6.548, 18.277], [6.075, 3.595, 20.224], [1.629, 2.184, 14.146], [1.054, 2.135, 15.885]]}, "run_times": ["melt and quench of 2 cells with the learned potential PET-MAD, 64 runs (167 atoms): 2,276 to 6,122 s each on 4 vCPUs (AMD EPYC, Intel Xeon).", "r²SCAN relaxation, 128 runs (167 atoms): 87 to 890 s each on 16 vCPUs (AMD EPYC, Intel Xeon).", "HSE06 single point, 4 runs (167 atoms): 673 to 1,024 s each on 16 vCPUs (AMD EPYC, Intel Xeon)."]}